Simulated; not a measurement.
{"formula": "MoCrP2", "space_group": "P6_3/mmc", "property": "magnetic ground state among collinear orders", "method": {"name": "r²SCAN", "program": "dft", "known_error": "On metals of V to Ni other than oxides and halides in our tests, it told rightly whether a magnet has a net moment or is an antiferromagnet in 82 of 96, made strong magnets' net moments 14% too large on average, and gave moments to 13 of 22 that have no magnetic order. Its competing phases and elements may have used any of our builds. Put on one zero, their energies agreed within 0.13 meV per atom in nine of ten, but about one magnetic run in fifty ended in another state."}, "notes": ["The moments are spins alone, and a site's is that within a sphere whose radius is about 0.4 of its atom's shortest bond.", "r²SCAN puts the magnetic metals Cr, Fe and Co too low in energy beside many of their compounds, so one that has been made can seem unstable, most of all where that element is among its competing phases.", "Plain r²SCAN's moments in the antiferromagnetic metals that we tested were about right where the measured ones are large, but 1 to 2 μB too high where those are about 2 μB or less. Plain r²SCAN also gives moments, small or large, to many metals that have no magnetic order."], "caution": "Some of these results are doubtful; see the notes after them.", "values": {"magnetic_order": "antiferromagnetic", "kind_of_order_is_decided_in_this_method": true, "net_moment_μB_per_formula_unit": 0.0, "site_moments_μB": {"Cr": [2.51, -2.51]}, "list_of_orders": [{"order": "spins opposed in 2/3 of the Cr–Cr pairs at 3.31 Å, 2/3 at 5.73 Å and none at 6.06 Å", "energy_meV_per_magnetic_atom": -201}, {"order": "the ground state's order (spins opposed in 2/3 of the Cr–Cr pairs at 3.31 Å, 1/3 at 5.73 Å and none at 6.06 Å)", "energy_meV_per_magnetic_atom": -199}, {"order": "spins opposed in 2/3 of the Cr–Cr pairs at 3.31 Å, 2/3 at 5.73 Å and half at 6.06 Å", "energy_meV_per_magnetic_atom": -179}, {"order": "spins opposed in 2/3 of the Cr–Cr pairs at 3.31 Å, 2/3 at 5.73 Å and all at 6.06 Å", "energy_meV_per_magnetic_atom": -152}, {"order": "parallel spins", "energy_meV_per_magnetic_atom": 0}]}, "structure": {"cell": {"a": 3.306, "c": 12.125}, "sites": [["Mo", "2b", 0, 0, 0.25], ["Cr", "2a", 0, 0, 0], ["P", "4f", "1/3", "2/3", 0.1224]], "relaxed_in": "r²SCAN", "starting_structure": "a calculated one, made by putting other elements into a structure from the Materials Project or the Crystallography Open Database and relaxing it with the learned potential PET-OMat"}, "ground_state": {"method": "r²SCAN", "program": "dft", "energy_above_hull_meV_per_atom": 14}, "notes_on_the_results": {"notes": ["By their coarse meshes of k-points, the list's energies can be several meV off.", "Spins are opposed in 2/3 of the Cr–Cr pairs at 3.31 Å. The spins form (110) layers 1.7 Å apart, two up and two down.", "This is the lowest state found from 22 collinear starts. The list's distances and energies, per Cr, are from rougher runs with fewer k-points, on one structure close to the final one. With the two compared states relaxed and with the full k-points, this state lies 178 meV per Cr below parallel spins. The order that is lowest in the list ends 6.6 meV per Cr above this one. The list leaves out further states, from +3.2 up.", "By our own fit to the orders' energies, the Cr–Cr pairs at 3.31 Å favour opposed spins, yet this order has 1/3 of them parallel. So a non-collinear order, which this search leaves out, may be lower.", "In its magnetic order, a distortion strains the crystal by up to 0.4% and shifts atoms by up to 0.06 Å, which is averaged out in the structure that is given."]}}